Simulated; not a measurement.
{"formula": "Sr2LaPd4Ge4", "space_group": "Immm", "property": "relaxed structure and formation energy", "method": {"name": "r²SCAN", "program": "dft", "known_error": "On alloys and other crystals with few anions or none in our tests, it missed measured formation enthalpies by 0.05 eV per atom and volumes by 1.5% on average. Its competing phases and elements may have used any of our builds. Put on one zero, their energies agreed within 0.13 meV per atom in nine of ten, but about one magnetic run in fifty ended in another state."}, "notes": ["A learned potential took the relaxation's first steps, and DFT finished it. No distortion of lower symmetry was looked for, except any that an order of spins or orbitals brings, so the crystal may be unstable against one.", "The hull is built from a list of measured and predicted phases of these elements, in the same method. Most of those were relaxed by a learned potential and then loosely by DFT, which in a few left the potential's cell as it was.", "In our tests the cohesive energies of 22 transition metals missed by 0.4 eV per atom on average, and a compound carries its elements' errors in proportion.", "The states at the Fermi level are averaged over about 0.1 eV.", "A label such as Pd1 counts that element's sites, in the structure's order.", "Our list of phases has no other structure of this formula, so none was compared."], "values": {"formation_energy_eV_per_atom": -0.841, "energy_above_hull_meV_per_atom": 0, "cohesive_energy_eV_per_atom": 4.43, "band_gap_eV": 0.0, "states_at_fermi_level_per_eV_per_atom": 0.47, "unenhanced_sommerfeld_coefficient_mJ_per_K2_per_mol_of_atoms": 1.11, "density_g_per_cm3": 7.17, "volume_Å3_per_atom": 21.71, "magnetic_order": "none", "dimensions_of_bonding": 3, "is_polar": false, "nearest_neighbours_Å": {"Ge–Ge": 2.46, "Pd–Ge": 2.5, "Sr–Ge": 3.26, "La–Pd": 3.28}, "neighbours": {"Sr": "6 Ge (2 at 3.26 and 4 at 3.36 Å) and 8 Pd (4 at 3.32, 2 at 3.38 and 2 at 3.39 Å) [1 more Ge at 3.85 Å]", "La": "4 Pd at 3.28 Å and 8 Ge at 3.33 Å", "Pd1": "3 Ge (2 at 2.52 and 1 at 2.53 Å), 2 La at 3.28 Å and 4 Sr at 3.32 Å", "Pd2": "4 Ge (2 at 2.50 and 2 at 2.55 Å), 4 Pd at 3.09 Å and 4 Sr (2 at 3.38 and 2 at 3.39 Å)", "Ge1": "5 Pd (2 at 2.50, 1 at 2.53 and 2 at 2.55 Å) and 4 Sr at 3.36 Å [1 more Sr at 3.85 Å]", "Ge2": "1 Ge at 2.46 Å, 2 Pd at 2.52 Å, 2 Sr at 3.26 Å and 4 La at 3.33 Å"}, "lowest_mixture_of_other_formulas": [{"formula": "Sr5Pd6Ge6", "space_group": "Im-3m", "share_of_atoms": 0.618, "formation_energy_eV_per_atom": -0.785, "structure_is_by_analogy": true}, {"formula": "La2Pd3Ge3", "space_group": "Pmmn", "share_of_atoms": 0.291, "formation_energy_eV_per_atom": -0.944, "structure_is_by_analogy": true}, {"formula": "LaPd2Ge2", "space_group": "I4/mmm", "share_of_atoms": 0.091, "formation_energy_eV_per_atom": -0.886, "structure_is_from": "the Materials Project"}], "energy_above_that_mixture_meV_per_atom": -1}, "structure": {"cell": {"a": 4.344, "b": 4.398, "c": 24.999}, "sites": [["Sr", "4i", 0, 0, 0.3535], ["La", "2b", 0, 0.5, 0.5], ["Pd", "4i", 0, 0, 0.0982], ["Pd", "4j", 0.5, 0, 0.2491], ["Ge", "4i", 0, 0, 0.1993], ["Ge", "4j", 0.5, 0, 0.4509]], "relaxed_in": "r²SCAN", "before_relaxation": {"source": "a calculated one from the Open Quantum Materials Database", "space_group": "Immm", "cell": {"a": 4.357, "b": 4.432, "c": 25.202}, "sites": [["Sr", "4i", 0, 0, 0.3535], ["La", "2b", 0, 0.5, 0.5], ["Pd", "4i", 0, 0, 0.0974], ["Pd", "4j", 0.5, 0, 0.2495], ["Ge", "4i", 0, 0, 0.1986], ["Ge", "4j", 0.5, 0, 0.4509]]}}, "notes_on_the_results": {"notes": ["The formation energy is relative to fcc Sr (ferromagnetic in r²SCAN, unlike the real metal; the moments lower that metal by about 8 meV per Sr atom), double hcp La, fcc Pd (ferromagnetic in r²SCAN, unlike the real metal; the moments lower that metal by about 10 meV per Pd atom) and diamond Ge.", "The relaxed crystal is itself among the listed phases, one from OQMD.", "No lower state came from starting with parallel or opposed spins."]}, "run_times": {"relaxation_and_ground_state": ["The learned potential PET-MAD, first guess at the structure, which DFT may not use (11 atoms): 12 s on 4 vCPUs (AMD EPYC).", "r²SCAN single point, 10 runs (11 atoms): from 11 s (128 k-points, light settings) to 26 s (400 k-points) on 4 vCPUs (AMD EPYC), summing to 3.2 min.", "r²SCAN single point, 2 runs (22 atoms, spin-polarised, light settings): 15 s (64 k-points) and 20 s (120 k-points) on 16 vCPUs (AMD EPYC).", "r²SCAN relaxation, 2 runs (11 atoms): 13 s (144 k-points, 5 steps) and 22 s (400 k-points, 4 steps) on 16 vCPUs (AMD EPYC).", "r²SCAN single point with band energies (11 atoms, 200 k-points, bands at 171 k-points): 20 s on 16 vCPUs (AMD EPYC).", "Together these used 38 vCPU-minutes."]}}